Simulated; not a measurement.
{"conductor": "Al (fcc)", "boundary": "Σ3 (112)[1-10] symmetric tilt boundary", "disorientation_deg": 60.0, "guest": "Ni", "series": ["The resistance that guests add to the Σ3 (112)[1-10] symmetric tilt boundary of Al (fcc)", "The resistance that Ni adds to conductors' grain boundaries"], "method": "Landauer transmission at zero bias between two semi-infinite perfect crystals, from plane-wave PAW DFT in our DFT code, in r²SCAN, PBEsol and LAK (the meta-GGA of Lebeda, Aschebrock and Kümmel), all on one structure. The junction's potential comes from a slab of 61 atoms, with about 15 Å or more of each crystal, k-points that span 38 Å or more, a Gaussian smearing of 0.1 eV and no search for lower electronic states. Each crystal's potential comes from a bulk run of its own. The plane waves fade out smoothly around 480 eV in r²SCAN, 360 eV in PBEsol and 570 eV in LAK. The conductance per area, G, is averaged over the electrons' energies at 300 K, with the atoms at rest, and is summed over 1,675 inequivalent k-points in r²SCAN, which the program refined. With G₁ and G₂ the perfect crystals' ballistic conductances, the specific resistance is 1/G − (1/G₁ + 1/G₂)/2, a formula that takes the arriving electrons' directions to be randomised. 1 fΩ m² is 10⁻¹⁵ Ω m². Those sizes and methods are of the cell with 5.12 guests per nm². The clean boundary has the same cutoffs, in its own repeat.", "structure_found_by": "The clean boundary is flat, ordered and at 0 K. 2,424 trials on interatomic potentials, ranked by the learned potential PET-MAD, proposed its forms. r²SCAN relaxed the best in a periodic bicrystal, whose boundaries are about 13 Å apart, and this is the lowest that ended soundly, or the simplest that ties with it. It was then set between two perfect crystals at r²SCAN's lattice, which were held at the offset of that bicrystal's grains, and r²SCAN relaxed the 20 Å between them again, in a slab with about 7 Å or more of each. At 1.28 guests per nm², a learned potential proposed the guest's sites, r²SCAN relaxed 6 of them, and the lowest sound one was taken. Each denser cell starts from that site in a smaller repeat, with no new search, so it needn't be the lowest form at its coverage, and whether it would form wasn't calculated. Every cell was relaxed as a bicrystal with guests at one of its two boundaries, whose grains could part and slide, and then between perfect crystals as the clean one was. The guests are an ordered array, and not a random one. The dilute guest had no moment over 0.1 μB, so no cell has spin.", "tests": "On 15 ordered grain boundaries in 11 conductors, 25 Å of each crystal in the slab changed the resistance by at most 0.5%. Relaxing a region about 10 Å thicker around each of those boundaries changed its resistance by at most 2%. As a second code, SIESTA with TBtrans repeated 200 of our smaller ordered boundaries in PBEsol, on the same structures and by the same formula. Of those, 95 had a guest, and 183 were drawn at random. It gave no result on 2 more. Our DFT code's whole resistance differed from SIESTA's by a median 1.3%, and by at most 20%. In seven null tests, in which the guest was the host's own atom in a shaken supercell, the resistance came within 1.5% of the clean boundary's, and our margin for a real change is twice that. Without the refined run, what the guests add in the main method moved by a median 0.2% of the clean boundary's resistance, and by at most 3%, in 51 cells of 19 cases. A null test at copper's coherent twin was then 3.6% off, so without that run the margin is 7% at a boundary that reflects under a tenth.", "lab_check": "We found no usable measurement of what a known amount of an impurity adds to a boundary's resistance. On elemental metals' clean boundaries this method missed its lab check, as in earlier studies, since real polycrystals resisted up to several times as much.", "the_dilute_site": {"about": "In r²SCAN, PBEsol and RPBE, on r²SCAN's structures, scaled to each method's lattice, at a fixed length and at 0 K. A negative energy favours the boundary over the guest's lowest site in the bulk. In 20 tests, twice the area moved such an energy by about 0.04 eV on average (3 to 6% of the mean size), and by 0.2 eV at most. The lab check above isn't of these energies.", "sort": "an added atom", "distance_from_the_boundary's_plane_A": 0.64, "segregation_energy_eV": {"r²SCAN": -0.65, "PBEsol": -0.67, "RPBE": -0.56}}, "by_coverage": [{"guests_per_nm2": 1.28, "guests'_spacing_along_their_rows_and_between_those_A": [8.9, 8.7], "doubts": ["Some of these results are doubtful; see the notes after them."], "results": {"r²SCAN": {"specific_resistance_fOhm_m2": 0.423, "conductance_per_fOhm_m2": 0.8857, "perfect_crystal's_ballistic_conductance_per_fOhm_m2": 1.42, "percent_of_channels_reflected": 37.5, "program's_estimate_of_the_k_sum's_error_in_the_conductance_percent": 0.7}, "PBEsol": {"specific_resistance_fOhm_m2": 0.366, "conductance_per_fOhm_m2": 0.965, "perfect_crystal's_ballistic_conductance_per_fOhm_m2": 1.49, "percent_of_channels_reflected": 35.4, "program's_estimate_of_the_k_sum's_error_in_the_conductance_percent": 0.7}, "LAK": {"specific_resistance_fOhm_m2": 0.44, "conductance_per_fOhm_m2": 0.8619, "perfect_crystal's_ballistic_conductance_per_fOhm_m2": 1.39, "percent_of_channels_reflected": 37.9, "program's_estimate_of_the_k_sum's_error_in_the_conductance_percent": 0.8}}, "clean_boundary's_specific_resistance_fOhm_m2": {"r²SCAN": 0.339, "PBEsol": 0.296, "LAK": 0.351}, "added_resistance_fOhm_m2": {"r²SCAN": 0.085, "PBEsol": 0.071, "LAK": 0.089}, "added_as_percent_of_the_clean": {"r²SCAN": 25, "PBEsol": 24, "LAK": 25}, "agreement": "All 3 methods with a value have it raise the resistance, by 24% to 25%.", "in_r²SCAN": {"guest's_neighbours_within_1.25_times_its_shortest_bonds_A": {"Al": [2.35, 2.36, 2.36, 2.39, 2.39, 2.5, 2.5, 2.58]}, "widening_over_the_clean_boundary_A": 0.01, "grains'_slide_from_the_start_A": 0.37, "largest_change_in_a_distance_under_3.5_A_from_the_start_A": 0.2, "guest's_Bader_charge_e": "left out, as the program doubted its basins"}, "notes_on_the_results": {"doubts": ["From its start at the searched site the grains slid by 0.4 Å, and neighbours' distances changed by up to 0.2 Å. So the boundary has changed its form, and the added resistance includes that.", "In r²SCAN and PBEsol and LAK this cell or the clean one lacks the second, refined self-consistent run, so their difference is less sure."]}}, {"guests_per_nm2": 2.56, "guests'_spacing_along_their_rows_and_between_those_A": [5.6, 6.9], "doubts": ["Some of these results are doubtful; see the notes after them."], "results": {"r²SCAN": {"specific_resistance_fOhm_m2": 0.48, "conductance_per_fOhm_m2": 0.8428, "perfect_crystal's_ballistic_conductance_per_fOhm_m2": 1.42, "percent_of_channels_reflected": 40.5, "program's_estimate_of_the_k_sum's_error_in_the_conductance_percent": 0.6}, "PBEsol": {"specific_resistance_fOhm_m2": 0.423, "conductance_per_fOhm_m2": 0.9159, "perfect_crystal's_ballistic_conductance_per_fOhm_m2": 1.49, "percent_of_channels_reflected": 38.7, "program's_estimate_of_the_k_sum's_error_in_the_conductance_percent": 0.7}, "LAK": {"specific_resistance_fOhm_m2": 0.498, "conductance_per_fOhm_m2": 0.8205, "perfect_crystal's_ballistic_conductance_per_fOhm_m2": 1.39, "percent_of_channels_reflected": 40.8, "program's_estimate_of_the_k_sum's_error_in_the_conductance_percent": 0.7}}, "clean_boundary's_specific_resistance_fOhm_m2": {"r²SCAN": 0.339, "PBEsol": 0.296, "LAK": 0.351}, "added_resistance_fOhm_m2": {"r²SCAN": 0.142, "PBEsol": 0.127, "LAK": 0.147}, "added_as_percent_of_the_clean": {"r²SCAN": 42, "PBEsol": 43, "LAK": 42}, "agreement": "All 3 methods with a value have it raise the resistance, by 42% to 43%.", "in_r²SCAN": {"guest's_neighbours_within_1.25_times_its_shortest_bonds_A": {"Al": [2.35, 2.35, 2.36, 2.39, 2.39, 2.5, 2.5, 2.65]}, "widening_over_the_clean_boundary_A": 0.09, "grains'_slide_from_the_start_A": 0.43, "largest_change_in_a_distance_under_3.5_A_from_the_start_A": 0.41, "guest's_Bader_charge_e": "left out, as the program doubted its basins"}, "notes_on_the_results": {"doubts": ["From its start at the searched site the grains slid by 0.4 Å, and neighbours' distances changed by up to 0.4 Å. So the boundary has changed its form, and the added resistance includes that.", "In r²SCAN and PBEsol and LAK this cell or the clean one lacks the second, refined self-consistent run, so their difference is less sure."]}}, {"guests_per_nm2": 5.12, "guests'_spacing_along_their_rows_and_between_those_A": [2.8, 6.9], "doubts": ["Some of these results are doubtful; see the notes after them."], "results": {"r²SCAN": {"specific_resistance_fOhm_m2": 0.564, "conductance_per_fOhm_m2": 0.7873, "perfect_crystal's_ballistic_conductance_per_fOhm_m2": 1.42, "percent_of_channels_reflected": 44.4, "program's_estimate_of_the_k_sum's_error_in_the_conductance_percent": 0.7}, "PBEsol": {"specific_resistance_fOhm_m2": 0.51, "conductance_per_fOhm_m2": 0.848, "perfect_crystal's_ballistic_conductance_per_fOhm_m2": 1.49, "percent_of_channels_reflected": 43.3, "program's_estimate_of_the_k_sum's_error_in_the_conductance_percent": 0.6}, "LAK": {"specific_resistance_fOhm_m2": 0.587, "conductance_per_fOhm_m2": 0.7646, "perfect_crystal's_ballistic_conductance_per_fOhm_m2": 1.39, "percent_of_channels_reflected": 44.9, "program's_estimate_of_the_k_sum's_error_in_the_conductance_percent": 0.7}}, "clean_boundary's_specific_resistance_fOhm_m2": {"r²SCAN": 0.339, "PBEsol": 0.296, "LAK": 0.351}, "added_resistance_fOhm_m2": {"r²SCAN": 0.225, "PBEsol": 0.214, "LAK": 0.236}, "added_as_percent_of_the_clean": {"r²SCAN": 66, "PBEsol": 72, "LAK": 67}, "agreement": "All 3 methods with a value have it raise the resistance, by 66% to 72%.", "in_r²SCAN": {"guest's_neighbours_within_1.25_times_its_shortest_bonds_A": {"Al": [2.38, 2.41, 2.41, 2.45, 2.45, 2.56, 2.56, 2.63], "Ni": [2.82, 2.82]}, "widening_over_the_clean_boundary_A": 0.25, "grains'_slide_from_the_start_A": 0.15, "largest_change_in_a_distance_under_3.5_A_from_the_start_A": 0.43, "guest's_Bader_charge_e": "left out, as the program doubted its basins"}, "notes_on_the_results": {"doubts": ["In r²SCAN and PBEsol and LAK this cell or the clean one lacks the second, refined self-consistent run, so their difference is less sure."]}}], "the_boundary": {"about": "In r²SCAN, for the clean boundary in the periodic bicrystal. A bond joins atoms within 3.41 Å. An atom is disturbed if its neighbours lie, as a root mean square, over a tenth of the shortest bond from their places in either grain.", "lattice_constants_A": [3.995, 3.995, 3.995], "energy_J_m2": 0.508, "excess_volume_A3_per_A2": 0.34, "repeat's_area_A2": 19.5, "the_boundary's_plane_is": "no mirror or glide plane", "disturbed_atoms_per_nm2": 30.7, "net_bonds_missing_per_nm2": 15.4, "shortest_distances_A": {"bicrystal": {"Al–Al": 2.7}, "bulk": {"Al–Al": 2.82}}}, "structure_at_5.12_guests_per_nm2": {"guest's_place_among_the_atoms_between_counted_from_0": 12, "repeat_in_the_plane_A": [[2.8246, 0.0, 0.0], [0.0, 6.9189, 0.0]], "lower_crystal": {"fills_the_heights_below_A": 3.62, "vectors_A": [[-2.8246, 0.0, 0.0], [0.0, -6.9189, 0.0], [1.4123, -2.3063, 0.8154]], "atoms_A": [["Al", 0.694, 2.677, 6.474]]}, "atoms_between_A": [["Al", 2.107, 2.684, 4.038], ["Al", 0.694, 0.382, 4.84], ["Al", 2.107, 4.997, 5.666], ["Al", 0.694, 2.694, 6.499], ["Al", 2.107, 0.388, 7.283], ["Al", 0.694, 5.0, 8.119], ["Al", 2.107, 2.698, 8.983], ["Al", 0.694, 0.38, 9.733], ["Al", 2.107, 5.011, 10.565], ["Al", 0.695, 2.73, 11.481], ["Al", 2.107, 0.473, 12.121], ["Al", 0.695, 4.967, 13.042], ["Ni", 2.107, 6.496, 14.328], ["Al", 0.695, 1.715, 14.376], ["Al", 2.107, 4.06, 15.332], ["Al", 0.695, 6.377, 16.281], ["Al", 2.107, 1.784, 16.986], ["Al", 0.695, 4.089, 17.822], ["Al", 2.107, 6.428, 18.699], ["Al", 0.695, 1.82, 19.497], ["Al", 2.107, 4.121, 20.306], ["Al", 0.695, 6.418, 21.13], ["Al", 2.108, 1.802, 21.939], ["Al", 0.695, 4.099, 22.762], ["Al", 2.108, 6.395, 23.577]], "upper_crystal": {"fills_the_heights_above_A": 23.983, "vectors_A": [[2.8246, 0.0, 0.0], [0.0, 6.9189, 0.0], [-1.4123, 2.3063, 0.8154]], "atoms_A": [["Al", 2.108, 4.071, 20.314]]}}, "run_times": ["r²SCAN relaxation between two leads, in our DFT code, 2 runs (42 to 43 atoms): 13 to 40 s each on 16 vCPUs (AMD EPYC, Intel Xeon).", "r²SCAN relaxation of a bicrystal and its third vector, in our DFT code, 2 runs (128 to 129 atoms): 8 to 13 s each on one H100.", "r²SCAN relaxation between two leads, in our DFT code, 2 runs (85 to 169 atoms): 8 to 12 s each on one H100.", "r²SCAN transmission in our DFT code, 2 runs (121 to 241 atoms): 105 to 232 s each on one H100.", "PBEsol transmission in our DFT code, 2 runs (121 to 241 atoms): 61 to 147 s each on one H100.", "LAK transmission in our DFT code, 2 runs (121 to 241 atoms): 116 to 255 s each on one H100.", "r²SCAN transmission in our DFT code, 2 runs (60 to 61 atoms): 538 to 1,019 s each on 16 vCPUs (AMD EPYC 9755, Intel Xeon).", "PBEsol transmission in our DFT code, 2 runs (60 to 61 atoms): 366 to 610 s each on 16 vCPUs (AMD EPYC, Intel Xeon).", "LAK transmission in our DFT code, 2 runs (60 to 61 atoms): 1,064 to 1,213 s each on 16 vCPUs (Intel Xeon).", "r²SCAN relaxation of a bicrystal and its third vector, in our DFT code, 4 runs (32 to 65 atoms): 7 to 35 s each on 16 vCPUs (AMD EPYC, Intel Xeon)."]}